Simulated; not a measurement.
{"formula": "Ba3RuO7", "space_group": "P4/mbm", "property": "plasma frequency and Fermi velocity", "method": {"name": "r²SCAN", "program": "The DFT code and BoltzTraP2 26.3.1", "known_error": "In our tests on 28 metals, its plasma frequencies missed the measured ones by 13% in the median and were mostly too high, most of all in the magnets Fe and FeSn, at 1.7 and 2.6 times the measured."}, "notes": ["BoltzTraP2 interpolated the bands from 165 irreducible k-points. The sums over the Fermi surface are at 300 K, without spin–orbit coupling. The plasma frequency is Drude's, unscreened. All electrons are taken to have one mean free path λ, which isn't calculated. Correlations that make electrons heavier are left out."], "caution": "Some of these results are doubtful; see the notes after them.", "values": {"plasma_frequency_eV": 0.36, "rms_fermi_velocity_1e5_m_per_s": 0.9, "resistivity_times_mean_free_path_1e-16_ohm_m2": 378, "lowest_plasma_frequency_eV": 0.35, "highest_plasma_frequency_eV": 0.37, "resistivity_times_mean_free_path_along_best_axis_1e-16_ohm_m2": 372, "resistivity_times_mean_free_path_along_worst_axis_1e-16_ohm_m2": 381}, "structure": {"cell": {"a": 7.775, "c": 5.684}, "sites": [["Ba", "2a", 0, 0, 0], ["Ba", "4h", 0.1816, 0.6816, 0.5], ["Ru", "2d", 0, 0.5, 0], ["O", "2b", 0, 0, 0.5], ["O", "4g", 0.1685, 0.6685, 0], ["O", "8k", 0.3821, 0.8821, 0.233]], "relaxed_in": "r²SCAN", "starting_structure": "a calculated one from the Alexandria database"}, "ground_state": {"method": "r²SCAN", "program": "dft", "energy_above_hull_meV_per_atom": 136, "magnetic_order": "none"}, "notes_on_the_results": {"notes": ["The plasma frequency is 0.35 eV in the ab plane and 0.37 along c, with a root mean square of 0.36.", "The resistivity times λ is 381 × 10⁻¹⁶ Ω m² in the ab plane and 372 along c, with a harmonic mean of 378.", "In this method it has few carriers, whose number rests on a slight overlap of the bands, so these figures are only rough.", "The remaining notes are on the crystal's structure and ground state.", "The ground state's bands, in r²SCAN, touch or overlap only slightly, and that functional can close a real gap."]}, "run_times": {"this_property": ["r²SCAN single point with band energies, 5 runs (22 atoms, 175 k-points): from 9 s (bands at 30 k-points) to 34 s (bands at 320 k-points) on 16 vCPUs (AMD EPYC), summing to 1.9 min.", "BoltzTraP2, band interpolation and Boltzmann transport, 3 runs (22 atoms): from 3 s (10 bands, 30 irreducible k-points) to 4 s (12 bands, 165 irreducible k-points) on 4 vCPUs (AMD EPYC), summing to 10 s.", "Together these used 30 vCPU-minutes."]}}